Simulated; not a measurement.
{"material": "amorphous SiO₂/largely crystalline HfO₂ with an oxide layer of 75% Lu and 25% Dy", "family": "dipole layers between amorphous silica and largely crystalline hafnia", "design": {"dopant": "Dy", "codopant": "Lu", "share": 75}, "added_cations_1e14_per_cm2": {"Dy": 1.81, "Lu": 5.44}, "method": "Learned potentials made this structure. NEP89 quenched the two films, and PET-MAD relaxed them, and then, with every mass set to 25 u, melted the middle of the stack at 5000 K, held it at 3200 K for 4.5 ps, cooled it to 1400 K in 9 ps and then to 100 K, and relaxed it. r²SCAN in our DFT code at 500 eV (PAW, Γ point, dipole correction) then relaxed it for up to 12 steps, towards 0.12 eV/Å. Atoms tagged 0 stayed where the potentials put them, and those tagged 2 moved as one body. The undoped stacks' and crystalline oxides' values were calculated beforehand in our DFT code, with the same PAW files. A threshold shift is the vacuum step of a blank, which is the same stack with a layer of HfO₂, less this stack's. The learned potential is poor for open 4f shells, so it melted Y in place of Dy, and only the DFT relaxation tells the two apart. There Dy is trivalent, with its 4f electrons held in the core, so their levels are left out of the gap.", "check_against_measurements": "This method missed its check: for six elements, differences between mean shifts were 0.32 V off, where 0.25 was allowed and predicting no change gives 0.44. That supports a large change's direction, and not its size. The other quantities are unchecked. Measured with Dy alone, in other stacks: about −0.25 V from a 1 nm cap, of which an unknown share reached the interface (Van Elshocht et al., Journal of Vacuum Science and Technology B 27, 209, 2009). No measured shift was compared for Lu.", "limits": "There is no silicon channel, gate metal or fixed charge, and the layer was put at the interface by hand. The potentials have no explicit long-range electrostatics. PET-MAD's energies favour large dipoles more than r²SCAN's do, so it probably exaggerates differences between layers. The slab's free faces can set its gap. The melt's height is fixed by an assumed volume for each oxide, which the added thickness mostly repeats.", "note": "This is one small glass. Its step scatters from glass to glass by 0.6 to 1.2 V, depending on the layer, so only the mean of many is a prediction. A state's shares are as our DFT code divides it among the atoms, and another division would give other shares.", "caution": "Some of these results are doubtful; see the notes after them.", "zero_of_the_shifts": "The blank only adds HfO₂ to HfO₂, which should shift nothing, yet its vacuum step lies 0.26 ± 0.05 V from that of the stack with no layer, for an unknown cause. So the zero of these shifts is unsure by about that much, and those from the blank were mostly more negative than the measured ones.", "threshold_shift_of_all_cells_V": {"mean": -0.384, "standard_error": 0.072, "cells": 127, "mean_from_the_stack_with_no_layer": -0.117}, "r2SCAN": {"vacuum_step_hafnia_less_silica_eV": -1.335, "slab_gap_eV": 4.21, "highest_filled_state_shares": {"O": 0.92, "Si": 0.02, "Hf": 0.0, "Lu": 0.04, "Dy": 0.01}, "lowest_empty_state_shares": {"O": 0.56, "Si": 0.01, "Hf": 0.31, "Lu": 0.07, "Dy": 0.05}, "threshold_shift_V": -0.487, "largest_force_left_eV_per_angstrom": 0.09, "dopants": {"Dy": {"effective_coordination_number": 4.41, "oxygen_bond_angstrom": 2.216, "share_of_its_oxygens_on_Si": 0.33, "share_of_its_oxygens_on_Hf": 0.78}, "Lu": {"effective_coordination_number": 5.27, "oxygen_bond_angstrom": 2.199, "share_of_its_oxygens_on_Si": 0.33, "share_of_its_oxygens_on_Hf": 0.74}}, "Si_O_Si_bridges": 40, "oxygens_on_one_Si": 16, "O_O_bonds": 0}, "structure_from_the_learned_potentials": {"cell_angstrom": [10.5, 10.5, 29.0], "elements": "O O Si O O O O O O Si Si Si Si O O Si O Si O O O Si Si O O Si O O Si O O O O Si O Si Si O O Si O O O O O O O O Si O O O Si O O O O Si Si Si Si O Si Si O O O O O Si O O Hf O O Hf O Hf Hf O O O Hf Hf O O Hf O Hf O Hf O O O Hf O Hf O O O O O Hf O O O O O O O O O O O O O O O O Hf O O Hf Hf O O O Hf O O Hf Hf O O O Hf O O Hf Hf O Hf Hf Hf Lu O O O Dy Lu Lu O Lu O O O O O Dy Lu O O O Lu", "tags": "11001001010010001110111011101010100111100110100101100101011000010011101021212121212121112222221211111221222211121111211111121122221122221221212211111111111111111111", "positions_angstrom": [[4.154, 1.298, 12.714], [4.302, 8.577, 9.894], [0.344, 5.976, 6.214], [9.718, 9.804, 5.403], [4.627, 3.008, 10.706], [4.152, 6.838, 7.901], [7.251, 0.693, 5.287], [9.968, 3.162, 12.767], [0.529, 8.757, 7.521], [9.841, 7.775, 11.066], [0.458, 9.596, 8.893], [3.5, 6.407, 6.474], [2.973, 5.601, 10.919], [6.832, 5.11, 6.764], [0.654, 3.058, 7.946], [5.507, 4.121, 6.632], [6.99, 0.044, 9.78], [8.63, 5.169, 10.505], [7.814, 5.545, 9.154], [6.113, 8.684, 7.906], [2.916, 2.198, 8.875], [4.005, 3.378, 9.268], [7.743, 8.702, 12.833], [4.323, 5.068, 6.017], [9.006, 1.209, 11.167], [2.83, 8.448, 10.624], [4.315, 6.092, 11.658], [5.189, 3.599, 8.14], [1.301, 2.033, 9.004], [5.562, 2.706, 5.76], [2.206, 6.968, 10.419], [8.28, 10.356, 7.49], [9.87, 8.883, 9.859], [6.818, 10.139, 8.173], [4.544, 0.043, 5.37], [5.091, 2.458, 12.143], [4.48, 4.06, 14.728], [0.298, 7.995, 12.359], [9.869, 6.228, 10.597], [5.759, 1.071, 5.924], [3.595, 9.379, 7.521], [2.067, 4.787, 11.982], [7.779, 5.071, 11.883], [9.48, 6.137, 7.144], [10.444, 1.852, 15.815], [8.721, 3.647, 7.494], [3.735, 7.748, 5.512], [1.808, 9.454, 9.873], [0.486, 8.895, 5.887], [0.866, 2.232, 10.576], [8.29, 7.959, 11.548], [1.92, 6.02, 6.692], [4.563, 8.34, 8.325], [3.033, 8.644, 17.0], [1.916, 9.595, 5.442], [3.178, 4.737, 9.542], [0.292, 7.362, 5.318], [7.447, 0.732, 11.184], [9.913, 2.576, 11.229], [8.717, 0.44, 6.019], [3.476, 9.358, 5.893], [0.119, 4.393, 5.735], [10.071, 3.192, 6.729], [2.053, 9.816, 16.371], [9.642, 1.796, 6.017], [0.574, 0.648, 8.517], [6.623, 1.99, 11.779], [5.211, 3.619, 13.324], [2.962, 3.466, 14.947], [8.234, 5.179, 7.631], [8.848, 8.81, 14.058], [5.866, 0.78, 7.52], [6.603, 5.914, 22.187], [5.228, 3.442, 16.048], [4.854, 7.027, 21.896], [8.378, 4.43, 13.648], [6.601, 4.541, 23.659], [0.274, 7.561, 14.336], [1.355, 3.25, 23.287], [4.2, 2.536, 19.167], [3.105, 4.541, 23.657], [8.011, 5.815, 17.925], [8.354, 8.5, 23.282], [1.269, 9.9, 19.601], [1.356, 9.756, 21.7], [8.223, 8.187, 18.742], [4.899, 0.619, 19.354], [3.053, 5.536, 20.125], [3.102, 5.914, 22.184], [3.103, 9.791, 23.658], [10.104, 0.667, 22.183], [10.104, 4.544, 23.659], [3.104, 2.1, 23.713], [6.604, 7.35, 23.711], [9.836, 6.96, 18.174], [1.355, 4.505, 21.703], [8.162, 4.506, 19.542], [3.059, 0.199, 20.032], [1.826, 6.44, 14.811], [4.404, 5.688, 14.872], [10.193, 0.577, 19.91], [8.352, 4.505, 21.704], [8.354, 3.25, 23.286], [7.486, 5.561, 15.12], [10.104, 2.102, 23.711], [3.103, 7.35, 23.709], [4.854, 1.779, 21.896], [10.104, 7.353, 23.71], [6.528, 3.677, 18.738], [5.534, 9.161, 18.646], [6.701, 0.809, 20.103], [8.352, 9.755, 21.698], [1.185, 10.476, 17.608], [9.575, 7.515, 16.177], [6.64, 7.758, 13.566], [4.856, 6.096, 18.144], [8.353, 7.03, 21.895], [4.382, 9.052, 14.619], [6.039, 7.603, 16.596], [5.143, 9.526, 16.438], [10.042, 5.531, 19.831], [6.57, 5.855, 20.111], [10.297, 1.813, 17.716], [6.603, 0.664, 22.186], [1.24, 9.292, 15.045], [3.131, 4.443, 17.829], [10.103, 9.793, 23.652], [1.355, 8.5, 23.283], [4.853, 9.752, 21.702], [1.355, 1.782, 21.896], [7.641, 7.615, 15.441], [6.357, 7.313, 18.616], [4.855, 4.503, 21.701], [6.604, 2.1, 23.712], [6.604, 9.791, 23.658], [4.854, 8.498, 23.285], [8.673, 0.6, 17.469], [8.353, 1.781, 21.895], [3.103, 0.665, 22.187], [1.496, 4.667, 19.21], [1.353, 7.03, 21.894], [4.723, 4.489, 19.394], [10.103, 5.916, 22.187], [4.855, 3.249, 23.285], [4.523, 7.23, 13.338], [2.951, 0.542, 15.774], [3.142, 8.744, 12.203], [6.994, 9.736, 15.701], [1.267, 4.364, 13.791], [7.226, 3.986, 16.65], [3.104, 6.326, 16.709], [0.401, 8.238, 19.244], [3.425, 2.448, 17.034], [1.361, 2.778, 18.567], [9.07, 3.363, 18.145], [1.092, 5.989, 17.72], [9.917, 5.646, 13.978], [7.943, 2.858, 14.927], [8.589, 0.757, 15.262], [8.282, 10.17, 19.354], [7.273, 10.188, 12.447], [9.245, 3.688, 10.276], [4.948, 0.82, 17.369], [3.09, 10.329, 13.632]]}, "structure_after_r2SCAN": {"cell_angstrom": [10.5, 10.5, 29.0], "elements": "O O Si O O O O O O Si Si Si Si O O Si O Si O O O Si Si O O Si O O Si O O O O Si O Si Si O O Si O O O O O O O O Si O O O Si O O O O Si Si Si Si O Si Si O O O O O Si O O Hf O O Hf O Hf Hf O O O Hf Hf O O Hf O Hf O Hf O O O Hf O Hf O O O O O Hf O O O O O O O O O O O O O O O O Hf O O Hf Hf O O O Hf O O Hf Hf O O O Hf O O Hf Hf O Hf Hf Hf Lu O O O Dy Lu Lu O Lu O O O O O Dy Lu O O O Lu", "tags": "11001001010010001110111011101010100111100110100101100101011000010011101021212121212121112222221211111221222211121111211111121122221122221221212211111111111111111111", "positions_angstrom": [[4.215, 1.178, 12.585], [4.268, 8.565, 9.889], [0.344, 5.976, 6.214], [9.718, 9.804, 5.403], [4.568, 2.967, 10.64], [4.152, 6.838, 7.901], [7.251, 0.693, 5.287], [9.896, 3.09, 12.672], [0.529, 8.757, 7.521], [9.714, 7.76, 10.934], [0.458, 9.596, 8.893], [3.5, 6.407, 6.474], [2.85, 5.551, 10.753], [6.832, 5.11, 6.764], [0.654, 3.058, 7.946], [5.507, 4.121, 6.632], [6.949, 0.01, 9.771], [8.579, 5.135, 10.436], [7.742, 5.538, 9.119], [6.113, 8.684, 7.906], [2.927, 2.121, 8.797], [3.972, 3.332, 9.198], [7.611, 8.641, 12.671], [4.323, 5.068, 6.017], [9.011, 1.17, 11.055], [2.77, 8.381, 10.544], [4.183, 6.012, 11.523], [5.189, 3.599, 8.14], [1.316, 2.017, 8.968], [5.562, 2.706, 5.76], [2.136, 6.933, 10.217], [8.28, 10.356, 7.49], [9.804, 8.898, 9.776], [6.818, 10.139, 8.173], [4.544, 0.043, 5.37], [5.085, 2.399, 12.038], [4.346, 3.962, 14.565], [0.166, 7.975, 12.216], [9.798, 6.21, 10.496], [5.759, 1.071, 5.924], [3.595, 9.379, 7.521], [1.892, 4.764, 11.781], [7.689, 5.025, 11.774], [9.48, 6.137, 7.144], [10.267, 1.696, 15.534], [8.721, 3.647, 7.494], [3.735, 7.748, 5.512], [1.776, 9.459, 9.877], [0.486, 8.895, 5.887], [0.875, 2.228, 10.538], [8.14, 7.949, 11.35], [1.92, 6.02, 6.692], [4.563, 8.34, 8.325], [2.863, 8.577, 16.78], [1.916, 9.595, 5.442], [3.084, 4.66, 9.406], [0.292, 7.362, 5.318], [7.452, 0.727, 11.128], [9.894, 2.549, 11.128], [8.717, 0.44, 6.019], [3.476, 9.358, 5.893], [0.119, 4.393, 5.735], [10.071, 3.192, 6.729], [1.863, 9.724, 16.145], [9.642, 1.796, 6.017], [0.574, 0.648, 8.517], [6.643, 2.01, 11.685], [5.151, 3.565, 13.197], [2.832, 3.346, 14.698], [8.234, 5.179, 7.631], [8.718, 8.665, 13.889], [5.866, 0.78, 7.52], [6.37, 5.761, 21.9], [5.056, 3.309, 15.879], [4.621, 6.874, 21.609], [8.261, 4.314, 13.503], [6.368, 4.388, 23.372], [0.131, 7.462, 14.158], [1.122, 3.097, 23.0], [3.994, 2.417, 18.922], [2.871, 4.388, 23.371], [7.812, 5.68, 17.679], [8.121, 8.347, 22.996], [1.046, 9.76, 19.331], [1.123, 9.602, 21.414], [8.046, 8.061, 18.449], [4.676, 0.5, 19.105], [2.82, 5.398, 19.846], [2.869, 5.761, 21.898], [2.87, 9.638, 23.372], [9.871, 0.514, 21.896], [9.87, 4.39, 23.373], [2.871, 1.947, 23.427], [6.371, 7.197, 23.425], [9.65, 6.815, 17.931], [1.122, 4.352, 21.416], [7.961, 4.356, 19.282], [2.829, 0.069, 19.751], [1.73, 6.368, 14.573], [4.258, 5.578, 14.737], [9.959, 0.431, 19.629], [8.119, 4.352, 21.418], [8.121, 3.097, 23.0], [7.316, 5.44, 14.91], [9.871, 1.949, 23.424], [2.87, 7.197, 23.423], [4.621, 1.626, 21.61], [9.871, 7.2, 23.424], [6.325, 3.544, 18.49], [5.406, 9.045, 18.426], [6.48, 0.706, 19.829], [8.119, 9.602, 21.412], [0.952, 10.353, 17.357], [9.417, 7.377, 15.962], [6.48, 7.704, 13.362], [4.636, 6.017, 17.925], [8.12, 6.876, 21.609], [4.242, 9.008, 14.437], [5.866, 7.464, 16.361], [5.026, 9.391, 16.241], [9.838, 5.381, 19.569], [6.363, 5.708, 19.84], [10.099, 1.669, 17.427], [6.37, 0.511, 21.9], [1.053, 9.179, 14.842], [2.939, 4.327, 17.575], [9.87, 9.64, 23.366], [1.122, 8.347, 22.996], [4.62, 9.599, 21.415], [1.122, 1.629, 21.609], [7.488, 7.483, 15.237], [6.183, 7.173, 18.368], [4.622, 4.35, 21.414], [6.371, 1.947, 23.426], [6.371, 9.638, 23.371], [4.621, 8.345, 22.999], [8.467, 0.479, 17.178], [8.12, 1.628, 21.609], [2.87, 0.511, 21.9], [1.286, 4.509, 18.929], [1.12, 6.877, 21.608], [4.514, 4.369, 19.131], [9.87, 5.762, 21.9], [4.622, 3.096, 22.998], [4.354, 7.14, 13.221], [2.684, 0.492, 15.531], [3.002, 8.618, 12.132], [6.851, 9.601, 15.492], [1.156, 4.319, 13.614], [7.06, 3.845, 16.431], [2.91, 6.24, 16.51], [0.255, 8.064, 18.98], [3.211, 2.321, 16.794], [1.182, 2.633, 18.24], [8.874, 3.226, 17.88], [0.885, 5.831, 17.436], [9.785, 5.553, 13.831], [7.781, 2.722, 14.729], [8.418, 0.622, 14.965], [8.04, 10.051, 19.054], [7.285, 10.206, 12.415], [9.225, 3.668, 10.193], [4.723, 0.684, 17.124], [2.967, 10.304, 13.444]]}, "notes_on_the_results": {"known_limit": "Where our DFT code holds a lanthanide's 4f shell in the core, it uses pslibrary's PAW files with an added f projector. That projector was set by agreement with VASP, so a repeat in VASP isn't wholly independent. "}, "run_times": ["melt and quench of 2 cells with the learned potential PET-MAD, 64 runs (164 atoms): 2,667 to 5,602 s each on 4 vCPUs (AMD EPYC, Intel Xeon).", "r²SCAN relaxation in our DFT code, 127 runs (164 atoms): 112 to 2,844 s each on 16 vCPUs (AMD EPYC, Intel Xeon).", "HSE06 single point in our DFT code, 4 runs (164 atoms): 563 to 2,771 s each on 16 vCPUs (AMD EPYC, Intel Xeon)."]}